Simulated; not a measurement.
{"layers_of": "C2H5", "formula": "C2H5", "series": "Only the coverage changes.", "face": "Pt(111)", "about": "Part of a network of reactions for the thermal atomic layer deposition of Pt on itself. The slab was cut from the crystal at rev-vdW-DF2's lattice (a = 3.954 Å), and is 6.8 Å thick, with its lowest 50% of atoms held. In rev-vdW-DF2's tests of this slab with Cl, CO and an adatom, a finer k-mesh than the energies' moved an energy of adsorption by up to 0.02 eV (1.5%), a wider cell (where the site was the same) by 0.03 eV (1.7%), and more held layers by 0.04 eV (2.7%), where the percentages are of those energies' mean size.", "method": "Plane-wave PAW DFT in our DFT code. rev-vdW-DF2 made the structures and vibrations, from starts that learned potentials proposed, and r²SCAN+rVV10, optB88-vdW and RPBE are single points on those structures. optB88-vdW is close kin to rev-vdW-DF2, so their agreement shows little. RPBE has no dispersion, so it binds large fragments too weakly, to the slab and to each other. A star marks what is adsorbed. Energies are electronic, with no zero-point energy unless they say so. PET-MAD ran with D3 dispersion. The slab is Pt76, with its lowest 38 atoms held, in a cell of 1.29 nm² by 25 Å, with a dipole correction. Its k-mesh is 2×2 shifted for structures and 3×3 shifted for energies, which are extrapolated from a Gaussian smearing of 0.2 eV. Each energy had a search for lower electronic states. rev-vdW-DF2's also tested for a magnet, and the other methods have spin only where it found one. Each layer is the lowest that was found with every copy whole and touching the slab, and with no atom of the slab over about 1.8 Å from its site. It has to repeat with the cell, so an order that doesn't fit is missed. Copies may not come within bonding distance, of about 1.25 single bonds, except by metal, Si or B atoms, or as bare P. Nothing here tests a layer against breaking up, or against a compound of the film.", "known_errors": ["Against 9 binding energies of H, O and small molecules on Ru, Rh and Ir, derived from measurements, the mean absolute error was 0.33 eV (29% of the mean size) in rev-vdW-DF2, 0.49 (43%) in r²SCAN+rVV10, 0.33 (29%) in optB88-vdW and 0.29 (25%) in RPBE. In rev-vdW-DF2, all of them were too strong. RPBE's error is mostly that of NH₃ and two alkanes, which it binds too weakly or not at all. In rev-vdW-DF2, 7 differences between them of over 0.2 eV (0.61 on average) were 25% off, and 100% had the right sign. So rev-vdW-DF2 missed our pass mark (0.2 eV and 25%, with differences under 50% off and 85% right in sign). Trends between faces are barely tested. No measured case had a halogen, a precursor or a large ligand, or was on Mo or a compound.", "Against the 7 densest layers seen in vacuum on Ru and Rh, the mean absolute error was 0.10 of a layer (17% of the mean size) in rev-vdW-DF2, 0.14 (23%) in r²SCAN+rVV10, 0.10 (17%) in optB88-vdW and 0.08 (14%) in RPBE. Ours end where one more molecule binds by under 30 kT, partly at assumed temperatures, and Cl's and Br's were 56% and 31% too dense in rev-vdW-DF2, though slow sticking may limit the measured ones. Against 2 measured falls of binding with coverage on Ru, the mean absolute error was 0.18 eV (41% of the mean size) in rev-vdW-DF2, 0.15 (34%) in r²SCAN+rVV10, 0.18 (40%) in optB88-vdW and 0.07 (16%) in RPBE. So rev-vdW-DF2 met our pass mark (20% in the layers, and 0.2 eV and 50% in the falls). No measured case was of a large ligand, or on Mo or a compound.", "For 42 random fragments and faces, a search twice as long from another seed differed by 0.010 eV a copy on average over 216 counts (4% of their mean change with coverage), and 0.24 at worst, where no atom of the slab had moved by over 0.8 Å. Where one had, it was 0.037 eV a copy on average over 69 counts (11% of their mean change with coverage), and 0.23 at worst.", "In 54 random cases with no spin in the narrower cells, VASP's r²SCAN+rVV10 gave the changes in a copy's mean energy with coverage within 0.011 eV of this program's on average (2.4% of their mean size), and 0.05 eV at worst."], "search": "At each count the learned potential PET-MAD began 48 to 96 relaxations, of ordered and random arrangements and of changes to the lowest. Another learned potential also ranked the lowest, with short anneals. DFT relaxed up to 4 of each count, and a lower one may exist.", "reaction": "2 CH4(g) → C2H5* + 1.5 H2(g)", "how_to_read": "A further copy's energy is the mean for those added since the row before. Structures have z from the clean slab's highest atom, and leave out H. Distances between copies leave out H.", "clean_face_in_rev-vdW-DF2": {"sides_Å": [[12.19, 0.0], [-6.09, 10.55]], "repeats_of_its_smallest_cell": 19, "work_function_eV": 5.95, "highest_atoms_Å": "Pt -1.60 6.85 -2.30; Pt -1.92 9.63 -2.30; Pt 1.61 0.18 -2.30; Pt 1.29 2.96 -2.30; Pt 0.96 5.74 -2.30; Pt 0.64 8.51 -2.30; Pt 3.85 1.85 -2.30; Pt 3.53 4.63 -2.30; Pt 3.21 7.40 -2.30; Pt 2.89 10.18 -2.30; Pt 6.42 0.74 -2.30; Pt 6.10 3.52 -2.30; Pt 5.78 6.29 -2.30; Pt 5.45 9.07 -2.30; Pt 8.66 2.40 -2.30; Pt 8.34 5.18 -2.30; Pt -4.17 7.96 -2.30; Pt 11.23 1.29 -2.30; Pt -1.28 4.07 -2.30; Pt -3.20 6.67 0.00; Pt -3.52 9.45 0.00; Pt 0.01 0.00 0.00; Pt -0.31 2.78 0.00; Pt -0.63 5.56 0.00; Pt -0.96 8.34 0.00; Pt 2.25 1.67 0.00; Pt 1.93 4.45 0.00; Pt 1.61 7.23 0.00; Pt 1.29 10.01 0.00; Pt 4.82 0.56 0.00; Pt 4.50 3.34 0.00; Pt 4.18 6.12 0.00; Pt 3.86 8.89 0.00; Pt 7.06 2.23 0.00; Pt 6.74 5.01 0.00; Pt 6.42 7.78 0.00; Pt 9.63 1.12 0.00; Pt 9.31 3.89 0.00"}, "layers": [{"copies": 1, "per_nm²": 0.8, "each_further_copy_eV": {"rev-vdW-DF2": 0.69, "r²SCAN+rVV10": 0.66, "optB88-vdW": 0.65, "RPBE": 1.46, "range": "0.81 eV, 94% of their mean size (0.04 eV without RPBE)", "signs": "agree"}, "in_rev-vdW-DF2": {"copies_by_their_bonds": {"C to 1 Pt": 1}, "bonds_to_the_slab_Å": {"C–Pt": "2.09"}, "mean_bader_charge_e": 0.06, "work_function_eV": 5.54, "largest_move_of_a_slab_atom_Å": 0.21, "structure_Å": "C 12.23 0.08 2.30; C 11.71 -1.17 2.97"}}, {"copies": 4, "per_nm²": 3.1, "each_further_copy_eV": {"rev-vdW-DF2": 0.73, "r²SCAN+rVV10": 0.71, "optB88-vdW": 0.67, "RPBE": 1.55, "range": "0.88 eV, 96% of their mean size (0.06 eV without RPBE)", "signs": "agree"}, "mean_of_all_copies_eV": {"rev-vdW-DF2": 0.72, "r²SCAN+rVV10": 0.7, "optB88-vdW": 0.67, "RPBE": 1.53}, "in_rev-vdW-DF2": {"copies_by_their_bonds": {"C to 1 Pt": 4}, "bonds_to_the_slab_Å": {"C–Pt": "2.09"}, "to_the_nearest_other_copy_Å": "4.16 to 4.47", "mean_bader_charge_e": 0.01, "work_function_eV": 4.78, "largest_move_of_a_slab_atom_Å": 0.21, "structure_Å": "C 4.87 0.51 2.28; C 4.19 1.68 2.96; C 4.08 6.11 2.28; C 5.42 6.17 2.97; C 6.19 10.58 2.29; C 4.85 10.39 2.99; C -2.94 3.90 2.28; C -1.59 3.98 2.97"}}, {"copies": 5, "per_nm²": 3.9, "each_further_copy_eV": {"rev-vdW-DF2": 0.83, "r²SCAN+rVV10": 0.81, "optB88-vdW": 0.77, "RPBE": 1.84, "range": "1.07 eV, 101% of their mean size (0.06 eV without RPBE)", "signs": "agree"}, "mean_of_all_copies_eV": {"rev-vdW-DF2": 0.74, "r²SCAN+rVV10": 0.72, "optB88-vdW": 0.69, "RPBE": 1.59}, "in_rev-vdW-DF2": {"copies_by_their_bonds": {"C to 1 Pt": 5}, "bonds_to_the_slab_Å": {"C–Pt": "2.09"}, "to_the_nearest_other_copy_Å": "3.45 to 4.33", "mean_bader_charge_e": 0.0, "work_function_eV": 4.64, "largest_move_of_a_slab_atom_Å": 0.23, "structure_Å": "C 1.45 7.20 2.27; C 2.73 7.53 3.01; C 4.50 3.66 2.29; C 3.16 3.53 2.98; C 4.88 0.23 2.28; C 6.23 0.41 2.95; C -2.96 3.88 2.28; C -1.68 4.30 2.98; C 6.42 7.76 2.28; C 7.76 8.02 2.94"}}, {"copies": 6, "per_nm²": 4.7, "each_further_copy_eV": {"rev-vdW-DF2": 0.87, "r²SCAN+rVV10": 0.86, "optB88-vdW": 0.8, "RPBE": 1.89, "range": "1.09 eV, 99% of their mean size (0.07 eV without RPBE)", "signs": "agree"}, "mean_of_all_copies_eV": {"rev-vdW-DF2": 0.76, "r²SCAN+rVV10": 0.74, "optB88-vdW": 0.71, "RPBE": 1.64}, "in_rev-vdW-DF2": {"copies_by_their_bonds": {"C to 1 Pt": 6}, "bonds_to_the_slab_Å": {"C–Pt": "2.09"}, "to_the_nearest_other_copy_Å": "3.44 to 3.96", "mean_bader_charge_e": -0.01, "work_function_eV": 4.52, "largest_move_of_a_slab_atom_Å": 0.23, "structure_Å": "C 1.41 7.12 2.26; C 2.70 7.34 3.03; C 4.50 3.63 2.29; C 3.16 3.48 2.98; C 4.89 0.21 2.28; C 6.24 0.38 2.95; C 12.31 0.40 2.28; C 10.98 0.34 3.01; C -3.01 3.88 2.27; C -1.73 4.27 2.99; C 6.49 7.50 2.29; C 7.85 7.65 2.95"}}, {"copies": 7, "per_nm²": 5.4, "each_further_copy_eV": {"rev-vdW-DF2": 1.1, "r²SCAN+rVV10": 1.05, "optB88-vdW": 1.03, "RPBE": 2.24, "range": "1.21 eV, 89% of their mean size (0.07 eV without RPBE)", "signs": "agree"}, "mean_of_all_copies_eV": {"rev-vdW-DF2": 0.81, "r²SCAN+rVV10": 0.79, "optB88-vdW": 0.75, "RPBE": 1.72}, "in_rev-vdW-DF2": {"copies_by_their_bonds": {"C to 1 Pt": 7}, "bonds_to_the_slab_Å": {"C–Pt": "2.09"}, "to_the_nearest_other_copy_Å": "3.36 to 3.72", "mean_bader_charge_e": -0.02, "work_function_eV": 4.46, "largest_move_of_a_slab_atom_Å": 0.22, "structure_Å": "C 6.48 4.88 2.27; C 6.70 6.17 3.03; C -0.62 8.11 2.27; C -1.83 7.67 3.07; C 9.72 4.02 2.26; C 9.45 2.75 3.04; C 4.53 0.80 2.27; C 5.75 1.26 3.04; C -5.98 10.91 2.27; C -5.02 10.02 3.03; C 1.62 4.44 2.26; C 2.88 4.49 3.10; C 3.76 8.55 2.27; C 2.82 9.46 3.04"}}, {"copies": 8, "per_nm²": 6.2, "each_further_copy_eV": {"rev-vdW-DF2": 1.89, "r²SCAN+rVV10": 1.84, "optB88-vdW": 1.87, "RPBE": 3.42, "range": "1.58 eV, 70% of their mean size (0.05 eV without RPBE)", "signs": "agree"}, "mean_of_all_copies_eV": {"rev-vdW-DF2": 0.95, "r²SCAN+rVV10": 0.92, "optB88-vdW": 0.89, "RPBE": 1.94}, "in_rev-vdW-DF2": {"copies_by_their_bonds": {"C to 1 Pt": 8}, "bonds_to_the_slab_Å": {"C–Pt": "2.08 to 2.10"}, "to_the_nearest_other_copy_Å": "3.10 to 3.36", "mean_bader_charge_e": -0.02, "work_function_eV": 4.34, "largest_move_of_a_slab_atom_Å": 0.23, "structure_Å": "C 9.63 0.88 2.29; C 8.32 0.74 3.01; C 1.74 4.02 2.27; C 2.93 4.17 3.19; C -5.57 10.76 2.22; C -5.77 9.58 3.14; C 6.26 4.74 2.22; C 6.44 5.93 3.14; C -1.20 8.06 2.27; C -2.59 7.83 2.80; C -2.85 4.11 2.28; C -1.53 4.26 2.99; C 5.05 0.96 2.27; C 3.86 0.82 3.19; C 1.85 7.48 2.28; C 3.24 7.72 2.81"}}, {"copies": 9, "per_nm²": 7.0, "each_further_copy_eV": {"rev-vdW-DF2": 2.62, "r²SCAN+rVV10": 2.66, "optB88-vdW": 2.57, "RPBE": 3.88, "range": "1.31 eV, 45% of their mean size (0.09 eV without RPBE)", "signs": "agree"}, "mean_of_all_copies_eV": {"rev-vdW-DF2": 1.13, "r²SCAN+rVV10": 1.11, "optB88-vdW": 1.08, "RPBE": 2.15}, "in_rev-vdW-DF2": {"copies_by_their_bonds": {"C to 1 Pt": 9}, "bonds_to_the_slab_Å": {"C–Pt": "2.08 to 2.12"}, "to_the_nearest_other_copy_Å": "3.03 to 3.24", "mean_bader_charge_e": -0.03, "work_function_eV": 4.26, "largest_move_of_a_slab_atom_Å": 0.3, "structure_Å": "C 5.98 4.65 2.21; C 6.71 4.69 3.54; C 1.74 4.40 2.27; C 2.90 4.49 3.23; C -0.01 0.58 2.25; C 1.26 0.76 3.04; C -2.77 4.12 2.21; C -1.42 4.10 2.89; C 3.75 8.27 2.29; C 2.44 8.07 3.00; C 6.75 7.85 2.28; C 8.15 7.81 2.82; C 8.70 0.93 2.20; C 9.37 0.99 3.56; C -0.80 8.50 2.28; C -0.78 7.33 3.22; C 4.47 1.04 2.21; C 5.59 1.15 3.23"}}, {"copies": 10, "per_nm²": 7.8, "each_further_copy_eV": {"rev-vdW-DF2": 3.43, "r²SCAN+rVV10": 3.46, "optB88-vdW": 3.4, "RPBE": 4.68, "range": "1.28 eV, 34% of their mean size (0.06 eV without RPBE)", "signs": "agree"}, "mean_of_all_copies_eV": {"rev-vdW-DF2": 1.36, "r²SCAN+rVV10": 1.35, "optB88-vdW": 1.31, "RPBE": 2.41}, "in_rev-vdW-DF2": {"copies_by_their_bonds": {"C to 1 Pt": 10}, "bonds_to_the_slab_Å": {"C–Pt": "2.06 to 2.14"}, "to_the_nearest_other_copy_Å": "2.96 to 3.30", "mean_bader_charge_e": -0.04, "work_function_eV": 4.17, "largest_move_of_a_slab_atom_Å": 0.42, "structure_Å": "C -1.43 7.83 2.21; C -2.41 8.56 3.11; C 3.61 6.92 2.13; C 3.74 6.29 3.50; C 9.07 3.79 2.26; C 8.69 4.97 3.12; C 1.93 9.80 2.31; C 1.40 8.98 3.47; C 10.57 1.07 2.18; C 9.94 1.10 3.58; C 4.36 3.54 2.14; C 5.64 3.84 2.87; C 5.32 0.59 2.49; C 4.63 0.94 3.81; C 6.69 7.61 2.23; C 6.32 8.68 3.24; C 0.39 5.39 2.17; C -0.27 5.14 3.52; C 1.78 1.24 2.17; C 1.44 2.31 3.18"}}, {"copies": 12, "per_nm²": 9.3, "each_further_copy_eV": {"rev-vdW-DF2": 3.84, "r²SCAN+rVV10": 3.8, "optB88-vdW": 3.82, "RPBE": 5.36, "range": "1.56 eV, 37% of their mean size (0.04 eV without RPBE)", "signs": "agree"}, "mean_of_all_copies_eV": {"rev-vdW-DF2": 1.78, "r²SCAN+rVV10": 1.76, "optB88-vdW": 1.73, "RPBE": 2.9}, "in_rev-vdW-DF2": {"copies_by_their_bonds": {"C to 1 Pt": 12}, "bonds_to_the_slab_Å": {"C–Pt": "2.06 to 2.18"}, "to_the_nearest_other_copy_Å": "2.90 to 3.14", "mean_bader_charge_e": -0.05, "work_function_eV": 4.11, "largest_move_of_a_slab_atom_Å": 0.51, "structure_Å": "C 7.44 8.29 1.89; C 6.76 8.78 3.15; C 1.92 9.76 2.35; C 1.38 9.12 3.63; C -2.11 3.33 2.26; C -1.97 4.00 3.63; C 6.48 5.53 2.34; C 7.53 5.56 3.44; C 1.95 1.27 2.24; C 1.19 1.89 3.41; C 3.81 7.12 2.23; C 4.08 6.73 3.69; C 7.09 2.65 2.55; C 7.36 1.91 3.85; C 3.82 3.72 2.51; C 4.35 3.37 3.91; C 10.74 0.39 2.06; C 10.44 0.53 3.55; C -1.15 11.00 2.45; C -2.02 10.27 3.49; C 0.79 4.70 2.03; C 1.25 5.33 3.32; C -0.69 7.88 2.02; C -1.76 7.20 2.81"}}, {"copies": 13, "per_nm²": 10.1, "each_further_copy_eV": {"rev-vdW-DF2": 6.25, "r²SCAN+rVV10": 6.29, "optB88-vdW": 6.36, "RPBE": 8.07, "range": "1.82 eV, 27% of their mean size (0.11 eV without RPBE)", "signs": "agree"}, "mean_of_all_copies_eV": {"rev-vdW-DF2": 2.12, "r²SCAN+rVV10": 2.1, "optB88-vdW": 2.09, "RPBE": 3.3}, "in_rev-vdW-DF2": {"copies_by_their_bonds": {"C to 1 Pt": 13}, "bonds_to_the_slab_Å": {"C–Pt": "2.06 to 2.17"}, "to_the_nearest_other_copy_Å": "2.66 to 3.01", "mean_bader_charge_e": -0.05, "work_function_eV": 4.07, "largest_move_of_a_slab_atom_Å": 0.47, "structure_Å": "C 6.29 9.70 2.29; C 5.54 9.83 3.60; C -0.68 5.37 2.28; C -1.12 6.29 3.39; C 2.83 1.17 2.45; C 2.28 1.30 3.87; C 6.90 2.19 2.09; C 5.95 2.95 2.96; C 6.52 5.98 2.08; C 7.28 6.03 3.41; C -0.74 10.20 2.15; C -0.70 10.68 3.61; C 2.54 4.27 2.49; C 2.13 5.01 3.76; C 8.88 4.31 2.13; C 9.15 3.73 3.50; C -3.27 8.24 2.03; C -3.29 8.72 3.48; C 1.03 7.65 2.10; C 1.58 8.40 3.30; C -0.42 2.23 2.50; C -0.18 2.92 3.83; C 3.89 6.99 2.18; C 4.46 6.74 3.58; C 3.02 10.76 2.21; C 2.92 11.24 3.66"}}], "denser_layers": "The search stopped once further copies bound over 3.5 eV more weakly than a lone one on PET-MAD. Beyond 12 in the cell further copies bind over 3.5 eV more weakly than a lone one in rev-vdW-DF2, so those rows are forced packings. A real layer may saturate well before that.", "whether_the_methods_agree_on_further_copies": {"margin_eV": 0.05, "on_each_member's_sign": {"agree": 10, "disagree": 0}, "on_each_pair's_order": {"agree": 43, "disagree": 0, "too_close_to_tell": 2}}, "run_times": ["a search for a fragment's layers with the learned potential PET-MAD (174 atoms): 5,879 s on 16 vCPUs (Intel Xeon).", "anneals by molecular dynamics, and relaxations with a learned potential, and not DFT, 10 runs (83 to 167 atoms): 102 to 149 s each on one shared H100.", "relaxations with a learned potential, and not DFT, 10 runs (83 to 167 atoms): 1 to 3 s each on one shared H100.", "rev-vdW-DF2 relaxation of a slab in our DFT code, 42 runs (76 to 167 atoms): 73 to 753 s each on 16 vCPUs (AMD EPYC, Intel Xeon).", "rev-vdW-DF2 single point on a slab in our DFT code, with a search for lower electronic states, 12 runs (76 to 167 atoms): 26 to 3,302 s each on 16 vCPUs (AMD EPYC, Intel Xeon).", "r²SCAN+rVV10 single point on a slab in our DFT code, with a search for lower electronic states, 11 runs (76 to 167 atoms): 201 to 746 s each on 16 vCPUs (AMD EPYC, Intel Xeon).", "optB88-vdW single point on a slab in our DFT code, with a search for lower electronic states, 11 runs (76 to 167 atoms): 68 to 499 s each on 16 vCPUs (AMD EPYC, Intel Xeon).", "RPBE single point on a slab in our DFT code, with a search for lower electronic states, 11 runs (76 to 167 atoms): 57 to 380 s each on 16 vCPUs (AMD EPYC, Intel Xeon)."]}